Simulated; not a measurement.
{"formula": "C15H12BrClN2O3", "space_group": "Cc", "property": "electric field gradients and quadrupole couplings", "method": {"name": "r²SCAN+rVV10", "program": "dft", "known_error": "In our tests on 74 crystals, 83 quadrupole couplings of various elements lay typically 10% from the measured ones, and within 25% four times in five, though small ones can be far off."}, "notes": ["The gradients are for atoms at rest. Vzz is the tensor's principal value of largest size. A coupling is the size of eQVzz/h, for the isotope's tabulated quadrupole moment Q (Stone, IAEA, INDC(NDS)-0833, 2021). A site's number counts its element's sites in the structure's order.", "Our tests had no ²H, and no ¹⁴N in a molecule. Where water or a CH₃, NH₃ or NH₄ group turns, a measured coupling is an average, and can be far smaller.", "The remaining notes are on the crystal's structure and ground state.", "In a crystal of molecules, the gap in r²SCAN+rVV10 was typically 35 to 45% narrower than by G₀W₀ in our tests."], "caution": "Some of these results are doubtful; see the notes after them.", "structure": {"cell": {"a": 10.372, "b": 12.774, "c": 10.767, "beta": 94.54}, "sites": [["C", "4a", 0, 0.0215, 0], ["C", "4a", 0.0078, 0.1053, 0.0822], ["C", "4a", 0.0255, 0.2762, 0.2443], ["C", "4a", 0.1532, 0.358, 0.8009], ["C", "4a", 0.1624, 0.2692, 0.7284], ["C", "4a", 0.1955, 0.353, 0.9268], ["C", "4a", 0.2139, 0.1752, 0.7769], ["C", "4a", 0.2476, 0.2622, 0.9789], ["C", "4a", 0.257, 0.1725, 0.9052], ["C", "4a", 0.3059, 0.0767, 0.9627], ["C", "4a", 0.359, 0.1813, 0.3655], ["C", "4a", 0.4006, 0.3681, 0.3403], ["C", "4a", 0.4059, 0.2819, 0.4208], ["C", "4a", 0.4454, 0.4656, 0.3789], ["C", "4a", 0.4593, 0.297, 0.5444], ["H", "4a", 0.02, 0.3534, 0.2867], ["H", "4a", 0.0382, 0.0536, 0.5319], ["H", "4a", 0.0551, 0.0948, 0.1745], ["H", "4a", 0.1264, 0.2529, 0.2406], ["H", "4a", 0.1108, 0.429, 0.761], ["H", "4a", 0.2562, 0.0325, 0.7588], ["H", "4a", 0.2793, 0.2575, 0.0771], ["H", "4a", 0.3327, 0.0765, 0.0629], ["H", "4a", 0.3605, 0.3559, 0.2455], ["H", "4a", 0.3765, 0.1046, 0.5365], ["H", "4a", 0.437, 0.469, 0.8149], ["H", "4a", 0.4742, 0.2806, 0.7984], ["O", "4a", 0.2202, 0.0915, 0.7033], ["O", "4a", 0.3257, 0.1724, 0.2535], ["O", "4a", 0.4633, 0.2132, 0.6219], ["N", "4a", 0.3128, 0.0053, 0.3934], ["N", "4a", 0.3537, 0.0968, 0.4432], ["Br", "4a", 0.0955, 0.2719, 0.56], ["Cl", "4a", 0.1757, 0.4624, 0.0191]], "relaxed_in": "r²SCAN+rVV10", "starting_structure": "a measured one from the Crystallography Open Database"}, "values": {"sites": {"C1": {"Vzz_1e21_V_per_m2": 3.58, "asymmetry": 0.09}, "C2": {"Vzz_1e21_V_per_m2": 1.91, "asymmetry": 0.39}, "C3": {"Vzz_1e21_V_per_m2": 4.78, "asymmetry": 0.11}, "C4": {"Vzz_1e21_V_per_m2": 2.17, "asymmetry": 0.17}, "C5": {"Vzz_1e21_V_per_m2": 3.14, "asymmetry": 0.77}, "C6": {"Vzz_1e21_V_per_m2": 3.09, "asymmetry": 0.97}, "C7": {"Vzz_1e21_V_per_m2": -2.66, "asymmetry": 0.09}, "C8": {"Vzz_1e21_V_per_m2": 2.64, "asymmetry": 0.27}, "C9": {"Vzz_1e21_V_per_m2": 1.51, "asymmetry": 0.56}, "C10": {"Vzz_1e21_V_per_m2": 2.58, "asymmetry": 0.5}, "C11": {"Vzz_1e21_V_per_m2": 3.02, "asymmetry": 0.72}, "C12": {"Vzz_1e21_V_per_m2": 3.39, "asymmetry": 0.22}, "C13": {"Vzz_1e21_V_per_m2": -1.3, "asymmetry": 0.7}, "C14": {"Vzz_1e21_V_per_m2": 2.41, "asymmetry": 0.17}, "C15": {"Vzz_1e21_V_per_m2": -3.51, "asymmetry": 0.17}, "H1": {"Vzz_1e21_V_per_m2": 2.76, "asymmetry": 0.1, "isotope": "2H", "quadrupole_coupling_size_MHz": 0.191, "highest_NQR_line_MHz": 0.148}, "H2": {"Vzz_1e21_V_per_m2": 2.82, "asymmetry": 0.05, "isotope": "2H", "quadrupole_coupling_size_MHz": 0.195, "highest_NQR_line_MHz": 0.148}, "H3": {"Vzz_1e21_V_per_m2": 2.92, "asymmetry": 0.08, "isotope": "2H", "quadrupole_coupling_size_MHz": 0.202, "highest_NQR_line_MHz": 0.155}, "H4": {"Vzz_1e21_V_per_m2": 2.6, "asymmetry": 0.09, "isotope": "2H", "quadrupole_coupling_size_MHz": 0.179, "highest_NQR_line_MHz": 0.139}, "H5": {"Vzz_1e21_V_per_m2": 2.89, "asymmetry": 0.08, "isotope": "2H", "quadrupole_coupling_size_MHz": 0.2, "highest_NQR_line_MHz": 0.154}, "H6": {"Vzz_1e21_V_per_m2": 2.18, "asymmetry": 0.24, "isotope": "2H", "quadrupole_coupling_size_MHz": 0.151, "highest_NQR_line_MHz": 0.122}, "H7": {"Vzz_1e21_V_per_m2": 2.72, "asymmetry": 0.08, "isotope": "2H", "quadrupole_coupling_size_MHz": 0.188, "highest_NQR_line_MHz": 0.145}, "H8": {"Vzz_1e21_V_per_m2": 2.6, "asymmetry": 0.08, "isotope": "2H", "quadrupole_coupling_size_MHz": 0.18, "highest_NQR_line_MHz": 0.138}, "H9": {"Vzz_1e21_V_per_m2": 2.88, "asymmetry": 0.04, "isotope": "2H", "quadrupole_coupling_size_MHz": 0.199, "highest_NQR_line_MHz": 0.152}, "H10": {"Vzz_1e21_V_per_m2": 3.22, "asymmetry": 0.22, "isotope": "2H", "quadrupole_coupling_size_MHz": 0.222, "highest_NQR_line_MHz": 0.179}, "H11": {"Vzz_1e21_V_per_m2": 2.94, "asymmetry": 0.07, "isotope": "2H", "quadrupole_coupling_size_MHz": 0.203, "highest_NQR_line_MHz": 0.156}, "H12": {"Vzz_1e21_V_per_m2": 2.68, "asymmetry": 0.09, "isotope": "2H", "quadrupole_coupling_size_MHz": 0.185, "highest_NQR_line_MHz": 0.143}, "O1": {"Vzz_1e21_V_per_m2": 13.8, "asymmetry": 0.4, "isotope": "17O", "quadrupole_coupling_size_MHz": 8.54, "highest_NQR_line_MHz": 2.49}, "O2": {"Vzz_1e21_V_per_m2": -14.6, "asymmetry": 0.31, "isotope": "17O", "quadrupole_coupling_size_MHz": 9.07, "highest_NQR_line_MHz": 2.67}, "O3": {"Vzz_1e21_V_per_m2": 17.5, "asymmetry": 0.66, "isotope": "17O", "quadrupole_coupling_size_MHz": 10.8, "highest_NQR_line_MHz": 3.03}, "N1": {"Vzz_1e21_V_per_m2": -9.66, "asymmetry": 0.45, "isotope": "14N", "quadrupole_coupling_size_MHz": 4.77, "highest_NQR_line_MHz": 4.12}, "N2": {"Vzz_1e21_V_per_m2": -8.5, "asymmetry": 0.74, "isotope": "14N", "quadrupole_coupling_size_MHz": 4.2, "highest_NQR_line_MHz": 3.93}, "Br": {"Vzz_1e21_V_per_m2": 76.4, "asymmetry": 0.09, "isotope": "79Br", "quadrupole_coupling_size_MHz": 570, "highest_NQR_line_MHz": 285}, "Cl": {"Vzz_1e21_V_per_m2": 35.8, "asymmetry": 0.05, "Vzz_axis": "towards a neighbouring C", "isotope": "35Cl", "quadrupole_coupling_size_MHz": 70.8, "highest_NQR_line_MHz": 35.4}}}, "ground_state": {"method": "r²SCAN+rVV10", "program": "dft", "energy_above_hull_meV_per_atom": 323, "magnetic_order": "none"}, "notes_on_the_results": {"notes": ["Among the atoms of Cl, Vzz lies along 2 different directions.", "By Löwdin's projections, Cl's p orbital along the axis of Vzz holds 1.27 electrons, and the two across it 1.94 each on average. These counts move charge from anions to cations, so they compare only between sites with like neighbours, and to about 0.03 electron. In our tests such counts followed large changes of a gradient, but not always those of about 10%.", "Where the asymmetry is near 1, Vzz's sign and axis say little.", "The remaining notes are on the crystal's structure and ground state.", "Its volume ends 7% smaller than in the measured structure from which it began. The calculation leaves out thermal and zero-point expansion."]}, "run_times": {"this_property": ["r²SCAN+rVV10 single point with electric field gradients (68 atoms, 63 k-points): 44 s on 16 vCPUs (Intel Xeon).", "r²SCAN+rVV10 single point (68 atoms, 63 k-points): 61 s on 16 vCPUs (AMD EPYC).", "Together these used 28 vCPU-minutes."]}}